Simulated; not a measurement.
{"material": "amorphous SiO₂/largely crystalline HfO₂ with an oxide layer of 75% B and 25% Nb", "family": "dipole layers between amorphous silica and largely crystalline hafnia", "design": {"dopant": "Nb", "codopant": "B", "share": 75}, "added_cations_1e14_per_cm2": {"B": 5.44, "Nb": 1.81}, "method": "Learned potentials made this structure. NEP89 quenched the two films, and PET-MAD relaxed them, and then, with every mass set to 25 u, melted the middle of the stack at 5000 K, held it at 3200 K for 4.5 ps, cooled it to 1400 K in 9 ps and then to 100 K, and relaxed it. r²SCAN at 500 eV (PAW, Γ point, dipole correction) then relaxed it for up to 12 steps, towards 0.12 eV/Å. Atoms tagged 0 stayed where the potentials put them, and those tagged 2 moved as one body. The undoped stacks' and crystalline oxides' values were calculated beforehand in the DFT code, with the same PAW files. A threshold shift is the vacuum step of a blank, which is the same stack with a layer of HfO₂, less this stack's.", "check_against_measurements": "This method missed its check: for six elements, differences between mean shifts were 0.32 V off, where 0.25 was allowed and predicting no change gives 0.44. That supports a large change's direction, and not its size. The other quantities are unchecked. No measured shift was compared for B. No measured shift was compared for Nb.", "limits": "There is no silicon channel, gate metal or fixed charge, and the layer was put at the interface by hand. The potentials have no explicit long-range electrostatics. PET-MAD's energies favour large dipoles more than r²SCAN's do, so it probably exaggerates differences between layers. The slab's free faces can set its gap. The melt's height is fixed by an assumed volume for each oxide, which the added thickness mostly repeats.", "note": "This is one small glass. Its step scatters from glass to glass by 0.6 to 1.2 V, depending on the layer, so only the mean of many is a prediction. A state's shares are as the DFT code divides it among the atoms, and another division would give other shares.", "zero_of_the_shifts": "The blank only adds HfO₂ to HfO₂, which should shift nothing, yet its vacuum step lies 0.26 ± 0.05 V from that of the stack with no layer, for an unknown cause. So the zero of these shifts is unsure by about that much, and those from the blank were mostly more negative than the measured ones. This layer's mean shift is negative from the blank and positive from the stack with no layer, so the calculation doesn't show which way it moves a threshold.", "threshold_shift_of_all_cells_V": {"mean": -0.099, "standard_error": 0.079, "cells": 126, "mean_from_the_stack_with_no_layer": 0.168}, "r2SCAN": {"vacuum_step_hafnia_less_silica_eV": -2.31, "slab_gap_eV": 2.7, "highest_filled_state_shares": {"O": 0.89, "Si": 0.01, "Hf": 0.01, "Nb": 0.0, "B": 0.09}, "lowest_empty_state_shares": {"O": 0.3, "Si": 0.01, "Hf": 0.05, "Nb": 0.64, "B": 0.02}, "threshold_shift_V": 0.892, "largest_force_left_eV_per_angstrom": 0.119, "dopants": {"B": {"effective_coordination_number": 2.75, "oxygen_bond_angstrom": 1.35, "share_of_its_oxygens_on_Si": 0.06, "share_of_its_oxygens_on_Hf": 0.71}, "Nb": {"effective_coordination_number": 4.65, "oxygen_bond_angstrom": 1.937, "share_of_its_oxygens_on_Si": 0.2, "share_of_its_oxygens_on_Hf": 0.4}}, "Si_O_Si_bridges": 44, "oxygens_on_one_Si": 8, "O_O_bonds": 0}, "structure_from_the_learned_potentials": {"cell_angstrom": [10.5, 10.5, 29.0], "elements": "O O O O O O Si O O O O O Si Si O O Si O O Si O O Si Si O O O Si O Si Si O O O O O Si O O O Si O O Si Si Si O Si Si Si Si Si O O Si Si O O O O O Si O O Si O O O O O O O Hf O Hf Hf O Hf Hf Hf O Hf O O O O O O O Hf Hf O Hf Hf O O O O Hf O O O Hf O O O O Hf O O O O O Hf O O O Hf Hf Hf O Hf O O O Hf Hf O O O O O O O O O O Hf Hf O O O Hf O Nb O B O B B O O B O O O O O O B O Nb B O O O", "tags": "1101110100001111010000111111010101100110101000101111100111111001100000012111212122221221212121112122112121121112211121111222212211221222212111221111111111111111111111", "positions_angstrom": [[0.571, 1.744, 13.078], [3.173, 10.055, 12.679], [5.738, 10.232, 6.338], [6.635, 2.945, 11.695], [2.792, 2.586, 14.364], [4.499, 0.754, 10.801], [6.43, 6.566, 7.566], [5.449, 5.58, 16.249], [1.25, 0.537, 7.451], [0.655, 1.933, 5.33], [3.642, 8.702, 6.776], [6.142, 5.999, 9.088], [5.623, 4.003, 12.37], [6.786, 5.962, 10.548], [10.061, 1.314, 9.123], [5.907, 9.506, 12.313], [0.728, 7.141, 7.967], [2.304, 1.916, 9.438], [9.621, 7.134, 5.42], [8.644, 1.46, 8.305], [10.139, 5.967, 7.724], [3.02, 0.403, 5.658], [4.082, 1.63, 14.783], [9.451, 1.82, 12.914], [8.996, 0.304, 12.804], [4.845, 2.725, 15.68], [8.517, 8.434, 12.722], [2.986, 4.73, 12.186], [0.461, 9.756, 5.225], [6.924, 8.22, 12.501], [0.999, 1.764, 8.487], [2.932, 5.494, 10.763], [2.16, 6.698, 7.314], [1.24, 7.25, 9.505], [9.164, 2.713, 11.604], [4.944, 6.432, 6.852], [1.363, 0.512, 5.834], [7.803, 2.463, 9.301], [6.32, 0.034, 16.216], [7.773, 0.113, 8.079], [3.336, 0.642, 9.657], [8.379, 9.39, 5.908], [8.857, 2.445, 14.299], [7.14, 9.61, 6.966], [4.124, 10.233, 6.715], [3.674, 7.267, 7.487], [4.936, 1.16, 13.495], [10.28, 2.947, 6.315], [2.726, 6.984, 10.169], [9.755, 9.39, 13.075], [2.119, 9.331, 11.666], [7.917, 3.242, 10.727], [0.395, 1.183, 15.645], [0.056, 8.493, 7.371], [9.87, 8.713, 5.919], [4.682, 0.077, 12.299], [0.59, 9.355, 12.144], [2.775, 7.871, 11.504], [5.696, 5.401, 11.578], [8.529, 5.46, 13.457], [1.585, 3.945, 12.386], [9.252, 5.818, 6.368], [8.962, 2.128, 6.853], [7.023, 7.464, 11.051], [1.399, 2.974, 13.635], [9.746, 4.379, 5.724], [3.961, 7.389, 9.082], [6.796, 8.162, 7.629], [7.65, 5.815, 6.773], [4.055, 0.388, 8.209], [0.745, 3.134, 7.631], [2.297, 10.002, 10.177], [5.181, 6.702, 22.245], [8.149, 4.504, 16.18], [1.539, 0.226, 18.485], [7.151, 5.831, 14.873], [5.18, 2.818, 23.718], [6.869, 8.209, 19.637], [3.43, 4.114, 23.348], [3.498, 2.836, 19.543], [1.681, 2.819, 23.72], [6.932, 9.366, 23.346], [10.431, 0.336, 21.96], [6.93, 2.865, 21.764], [7.218, 4.257, 18.385], [5.183, 8.071, 23.716], [5.18, 0.011, 23.77], [3.705, 4.198, 17.901], [3.429, 2.864, 21.763], [1.985, 5.551, 18.2], [3.431, 9.365, 23.346], [2.113, 7.941, 15.994], [6.928, 4.115, 23.348], [10.439, 2.825, 19.569], [0.174, 9.211, 17.881], [3.602, 6.745, 18.266], [3.431, 0.337, 21.956], [6.253, 1.334, 18.074], [8.679, 6.701, 22.246], [10.434, 8.115, 21.759], [5.141, 9.366, 19.104], [8.622, 1.978, 20.092], [10.431, 9.362, 23.347], [1.644, 1.612, 20.118], [3.432, 5.587, 21.959], [2.073, 5.016, 16.163], [5.085, 1.628, 20.221], [1.68, 6.701, 22.244], [1.619, 4.055, 19.453], [1.758, 6.822, 20.06], [3.619, 0.447, 15.768], [8.681, 8.07, 23.717], [8.68, 0.012, 23.775], [6.726, 2.652, 19.653], [0.15, 6.124, 15.264], [0.555, 3.801, 14.84], [10.432, 2.862, 21.766], [0.056, 7.938, 16.127], [0.089, 7.961, 19.512], [5.308, 5.485, 18.359], [5.87, 4.417, 13.948], [5.182, 1.452, 22.245], [3.432, 8.114, 21.761], [1.68, 5.26, 23.771], [5.18, 5.261, 23.772], [4.071, 4.522, 15.306], [1.681, 1.451, 22.247], [8.682, 2.82, 23.721], [6.775, 6.961, 18.003], [5.208, 4.082, 19.842], [8.677, 5.26, 23.774], [6.929, 5.587, 21.958], [1.69, 9.366, 19.974], [6.934, 8.115, 21.76], [1.68, 8.069, 23.715], [6.933, 0.339, 21.958], [1.682, 0.01, 23.773], [3.46, 8.242, 19.652], [10.43, 4.115, 23.35], [8.229, 1.428, 16.774], [5.264, 6.923, 20.105], [8.711, 7.316, 20.1], [8.683, 1.452, 22.249], [10.428, 5.587, 21.96], [9.706, 2.357, 16.019], [9.539, 3.826, 17.918], [7.677, 7.808, 17.298], [3.397, 1.213, 18.249], [7.005, 0.945, 16.976], [8.29, 4.273, 17.488], [4.107, 3.526, 12.095], [10.2, 9.071, 14.596], [3.162, 8.491, 16.579], [0.054, 6.329, 12.224], [8.313, 7.392, 16.185], [0.284, 6.633, 17.97], [8.005, 4.859, 10.498], [3.312, 5.393, 13.649], [4.506, 8.621, 16.36], [0.922, 5.071, 15.377], [2.91, 9.28, 17.782], [4.709, 10.398, 17.281], [9.565, 5.912, 12.816], [7.878, 8.951, 18.033], [0.181, 1.62, 18.057], [6.464, 7.332, 13.775]]}, "structure_after_r2SCAN": {"cell_angstrom": [10.5, 10.5, 29.0], "elements": "O O O O O O Si O O O O O Si Si O O Si O O Si O O Si Si O O O Si O Si Si O O O O O Si O O O Si O O Si Si Si O Si Si Si Si Si O O Si Si O O O O O Si O O Si O O O O O O O Hf O Hf Hf O Hf Hf Hf O Hf O O O O O O O Hf Hf O Hf Hf O O O O Hf O O O Hf O O O O Hf O O O O O Hf O O O Hf Hf Hf O Hf O O O Hf Hf O O O O O O O O O O Hf Hf O O O Hf O Nb O B O B B O O B O O O O O O B O Nb B O O O", "tags": "1101110100001111010000111111010101100110101000101111100111111001100000012111212122221221212121112122112121121112211121111222212211221222212111221111111111111111111111", "positions_angstrom": [[0.622, 1.731, 13.007], [3.224, 10.053, 12.647], [5.738, 10.232, 6.338], [6.72, 2.991, 11.665], [2.816, 2.651, 14.271], [4.512, 0.793, 10.764], [6.43, 6.566, 7.566], [5.46, 5.632, 16.122], [1.25, 0.537, 7.451], [0.655, 1.933, 5.33], [3.642, 8.702, 6.776], [6.142, 5.999, 9.088], [5.67, 4.025, 12.307], [6.839, 6.0, 10.515], [10.061, 1.307, 9.123], [5.951, 9.553, 12.235], [0.728, 7.141, 7.967], [2.295, 1.91, 9.448], [9.621, 7.134, 5.42], [8.644, 1.46, 8.305], [10.139, 5.967, 7.724], [3.02, 0.403, 5.658], [4.094, 1.674, 14.669], [9.513, 1.839, 12.782], [9.034, 0.343, 12.563], [4.851, 2.733, 15.612], [8.532, 8.472, 12.739], [3.022, 4.713, 12.08], [0.461, 9.756, 5.225], [6.951, 8.266, 12.434], [0.999, 1.764, 8.487], [2.969, 5.484, 10.673], [2.16, 6.698, 7.314], [1.237, 7.263, 9.506], [9.256, 2.809, 11.53], [4.944, 6.432, 6.852], [1.363, 0.512, 5.834], [7.816, 2.492, 9.276], [6.327, 0.072, 16.051], [7.773, 0.113, 8.079], [3.339, 0.651, 9.638], [8.379, 9.39, 5.908], [8.911, 2.402, 14.194], [7.14, 9.61, 6.966], [4.124, 10.233, 6.715], [3.674, 7.267, 7.487], [4.975, 1.212, 13.406], [10.28, 2.947, 6.315], [2.729, 6.988, 10.144], [9.774, 9.454, 12.979], [2.168, 9.313, 11.646], [7.978, 3.3, 10.671], [0.588, 1.42, 15.636], [0.056, 8.493, 7.371], [9.87, 8.713, 5.919], [4.714, 0.103, 12.236], [0.633, 9.326, 12.107], [2.8, 7.843, 11.502], [5.767, 5.444, 11.564], [8.5, 5.488, 13.322], [1.634, 3.902, 12.227], [9.252, 5.818, 6.368], [8.962, 2.128, 6.853], [7.093, 7.506, 10.995], [1.419, 3.005, 13.519], [9.746, 4.379, 5.724], [3.961, 7.389, 9.082], [6.796, 8.162, 7.629], [7.65, 5.815, 6.773], [4.055, 0.388, 8.209], [0.745, 3.134, 7.631], [2.34, 9.98, 10.163], [5.166, 6.829, 22.074], [8.187, 4.523, 16.016], [1.518, 0.312, 18.297], [7.139, 5.871, 14.74], [5.165, 2.945, 23.547], [6.846, 8.322, 19.469], [3.415, 4.241, 23.177], [3.482, 2.924, 19.349], [1.666, 2.946, 23.549], [6.916, 9.492, 23.174], [10.416, 0.462, 21.788], [6.915, 2.992, 21.592], [7.259, 4.347, 18.232], [5.168, 8.198, 23.545], [5.165, 0.138, 23.599], [3.697, 4.29, 17.706], [3.413, 2.991, 21.592], [1.967, 5.646, 18.016], [3.415, 9.492, 23.174], [2.116, 7.999, 15.85], [6.913, 4.242, 23.177], [10.432, 2.9, 19.417], [0.173, 9.284, 17.699], [3.59, 6.829, 18.105], [3.415, 0.464, 21.785], [6.279, 1.396, 17.898], [8.663, 6.828, 22.075], [10.419, 8.242, 21.588], [5.129, 9.461, 18.938], [8.601, 2.089, 19.95], [10.416, 9.489, 23.176], [1.651, 1.718, 19.946], [3.416, 5.714, 21.788], [2.034, 5.078, 16.01], [5.075, 1.729, 20.048], [1.665, 6.828, 22.072], [1.608, 4.14, 19.252], [1.743, 6.928, 19.888], [3.598, 0.475, 15.617], [8.666, 8.197, 23.546], [8.665, 0.138, 23.604], [6.718, 2.735, 19.464], [0.145, 6.219, 15.089], [0.542, 3.902, 14.635], [10.416, 2.989, 21.595], [0.056, 8.023, 15.964], [0.064, 8.052, 19.329], [5.313, 5.586, 18.194], [5.874, 4.416, 13.892], [5.166, 1.578, 22.074], [3.416, 8.241, 21.59], [1.665, 5.387, 23.6], [5.165, 5.388, 23.601], [4.064, 4.532, 15.224], [1.665, 1.578, 22.076], [8.667, 2.947, 23.55], [6.761, 7.06, 17.853], [5.2, 4.165, 19.648], [8.662, 5.387, 23.603], [6.914, 5.714, 21.787], [1.669, 9.475, 19.799], [6.919, 8.242, 21.589], [1.665, 8.196, 23.544], [6.918, 0.466, 21.787], [1.666, 0.137, 23.602], [3.435, 8.334, 19.475], [10.414, 4.242, 23.179], [8.271, 1.418, 16.612], [5.252, 7.033, 19.946], [8.695, 7.407, 19.948], [8.667, 1.579, 22.078], [10.413, 5.714, 21.789], [9.72, 2.432, 15.916], [9.583, 3.894, 17.744], [7.685, 7.879, 17.146], [3.384, 1.304, 18.073], [7.033, 0.975, 16.806], [8.322, 4.338, 17.328], [4.17, 3.539, 11.991], [10.198, 9.278, 14.534], [3.171, 8.554, 16.425], [0.082, 6.297, 12.145], [8.31, 7.44, 16.04], [0.258, 6.716, 17.808], [8.063, 4.912, 10.442], [3.301, 5.37, 13.556], [4.514, 8.679, 16.222], [0.91, 5.155, 15.189], [2.904, 9.358, 17.62], [4.711, 10.476, 17.113], [9.567, 5.91, 12.71], [7.905, 9.021, 17.882], [0.038, 1.596, 18.005], [6.433, 7.364, 13.674]]}, "run_times": ["melt and quench of 2 cells with the learned potential PET-MAD, 64 runs (166 atoms): 2,622 to 7,358 s each on 4 vCPUs (AMD EPYC, Intel Xeon).", "r²SCAN relaxation, 128 runs (166 atoms): 108 to 1,376 s each on 16 vCPUs (AMD EPYC, Intel Xeon).", "HSE06 single point, 4 runs (166 atoms): 600 to 848 s each on 16 vCPUs (AMD EPYC, Intel Xeon)."]}